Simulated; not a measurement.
{"formula": "Ba2In2O5", "space_group": "Pmm2", "property": "elastic stiffness", "method": {"name": "r²SCAN, from the stresses under strains of about 1% with the atoms relaxed, at 0 K", "program": "dft", "known_error": "In our tests of r²SCAN on semiconductors and insulators without moments, the bulk modulus was typically 6% from the measured one (167 crystals), and the shear modulus 4%, mostly too high (57)."}, "notes": ["The constants are the independent ones, in Voigt's notation, with x along a and y in the plane of a and b.", "The first three moduli are a polycrystal's, as Hill's means of Reuss's and Voigt's bounds, and they give the sound speeds and the Debye temperature. The hydrostatic bulk modulus is a single crystal's, in the limit of zero pressure. The minimum conductivity is Cahill's estimate of what vibrations alone would carry in the same solid fully disordered, at high temperature, and isn't the crystal's.", "An elastically stable crystal can still have unstable vibrations.", "The remaining notes are on the crystal's structure and ground state.", "The gap of an oxide of Zn, Cd, In or tetravalent Sn in r²SCAN is often half the real one."], "caution": "The crystal's structure or ground state is in some doubt; see the notes after the results.", "structure": {"cell": {"a": 4.12, "b": 8.627, "c": 4.253}, "sites": [["Ba", "2g", 0, 0.2176, 0], ["In", "1c", 0.5, 0, 0.4905], ["In", "1d", 0.5, 0.5, 0.5727], ["O", "1a", 0, 0, 0.5058], ["O", "1b", 0, 0.5, 0.7631], ["O", "1c", 0.5, 0, 0.9905], ["O", "2h", 0.5, 0.2723, 0.4477]], "relaxed_in": "r²SCAN", "starting_structure": "a calculated one from the Alexandria database"}, "values": {"bulk_modulus_GPa": 108, "shear_modulus_GPa": 49.3, "young_modulus_GPa": 128, "poisson_ratio": 0.3, "elastically_stable": true, "elastic_constants_GPa": {"C11": 196, "C12": 84.0, "C13": 74.5, "C22": 177, "C23": 76.3, "C33": 144, "C44": 42.8, "C55": 53.2, "C66": 59.1}, "density_g_per_cm3": 6.42, "hydrostatic_bulk_modulus_GPa": 107, "bulk_modulus_bounds_GPa": [107, 110], "shear_modulus_bounds_GPa": [48.7, 49.8], "universal_anisotropy_index": 0.14, "bulk_over_shear_modulus": 2.2, "young_moduli_along_x_y_z_GPa": [143, 124, 101], "linear_compressibilities_along_x_y_z_per_TPa": [2.3, 2.69, 4.34], "longitudinal_sound_speed_km_per_s": 5.21, "transverse_sound_speed_km_per_s": 2.77, "mean_sound_speed_km_per_s": 3.1, "debye_temperature_K": 360, "minimum_lattice_thermal_conductivity_W_per_m_K": 0.91}, "ground_state": {"method": "r²SCAN", "program": "dft", "energy_above_hull_meV_per_atom": 60, "magnetic_order": "none"}, "notes_on_the_results": {"notes": ["The remaining notes are on the crystal's structure and ground state.", "Another structure of this formula, one from the Materials Project in space group Ima2, lies 59 meV per atom below the crystal."]}, "run_times": {"this_property": ["r²SCAN relaxation in a fixed cell for the elastic constants, 6 runs (9 atoms, 144 k-points): from 10 s (5 steps) to 14 s (4 steps) on 16 vCPUs (AMD EPYC), summing to 75 s.", "r²SCAN relaxation in a fixed cell for the elastic constants (9 atoms, 144 k-points, 1 step): 28 s on 4 vCPUs (Intel Xeon).", "Together these used 22 vCPU-minutes."]}}